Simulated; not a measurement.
{"title": "Diffusion of Os through WC, by C vacancies", "series": ["Guests in WC, on the C site", "Os in conducting carbides, on a non-metal's site"], "method": "Plane-wave PAW DFT in our DFT code, in a neutral periodic cell of the ideal crystal, of fixed size, at 0 K, with no zero-point energy or spin–orbit coupling. The learned potential PET-OMat-S 1.0 proposed starting structures, and gives none of the values. r²SCAN relaxed them with quicker settings: a 2×2×2 k-mesh, a smearing of 0.2 eV, coarser grids, larger cores for a host's late metals, and plane waves that fade out around 390 eV. r²SCAN's energies are single points at those structures, on a 6×6×6 mesh (interpolated from a coarser one) with that cutoff at 570 eV and a search for lower electronic and magnetic states, and are extrapolated from a smearing of 0.1 eV to none. PBEsol, RPBE and optB86b-vdW gave single points on the coarse mesh, with spin only where r²SCAN has moments and with those structures stretched to each one's own lattice, and take r²SCAN's correction for the mesh.", "search": "The potential found 14 forms and tried 119 paths between them. r²SCAN then made 28 relaxations, screened the saddles that could matter by single points, and made 29 climbing-image elastic bands, from bent starts. No saddle's vibrations were calculated. The search allows one vacancy, within 5.2 Å of the guest, and at most one host atom on a wrong site, so it leaves out clusters of vacancies. This is diffusion through the perfect lattice, while in a real film grain boundaries are often much faster.", "definitions": "The migration barrier is the highest saddle of the lowest path found on which the guest can travel without end, over the defect's lowest form. The pair has to travel as a whole, so the vacancy must also get round the guest, or leave it and come back. A binding energy is positive where the two attract. The activation energies are the highest saddle over the lone guest on its site, with and without the cost of making the vacancy, and hold at low temperature while few guests are paired. But where a vacancy costs less than the binding energy, most guests on these sites are paired in equilibrium, so the one with equilibrium vacancies counts from the pair, and equals the migration barrier. Clusters aren't allowed for. A guest that prefers another sort of site has to pay that difference too. A removed host atom goes to a reservoir at either of two limits. Each is where the host meets that pure element (body-centred cubic W; diamond) or, if that comes first, where the other element's vacancies cost nothing. Each method has its own limits, which are named as in r²SCAN. These are outer bounds, which ignore antisites, the host's other compounds and any that the guest would form. A relaxation volume is by how much the defect would swell the crystal at a fixed shape (which the bulk modulus also assumes), and directions are on the conventional cell's three axes.", "known_errors": "Against measurements, the main method's activation energies with equilibrium vacancies, taken at a pure element's chemical potential or midway between the two and not at these records' narrower limits, were 51% off on average (2.25 eV, and at worst 101% too high, for Mo in MoSi₂) for 10 cases in TiC, ZrC, NbC, NiAl, MoSi₂, TiSi₂, CoSi₂ and TiN, and 9 were too high. That misses our mark for the values. The other functionals erred alike. The cell's size and the search's limits explain a part. The rest, which wasn't tested, is probably that real samples are off stoichiometry, and diffuse by clusters of defects or along boundaries. So diffusion in a real film may be many decades faster. The barrier wasn't checked apart from the other terms. In tests, a final mesh 1.6 times as dense moved 9 barriers by 0.01 eV on average (0.4% of their size, and 0.03 eV at most), and 21 vacancies' formation energies by 0.03 eV on average (1.4% of their size, and 0.13 eV at most). Cells of twice the size moved 14 barriers by 0.09 eV on average (3.0% of their size, and 0.39 eV at most), and 12 vacancies' formation energies by 0.07 eV on average (2.3% of their size, and 0.29 eV at most). VASP in our DFT code's place moved 7 barriers by 0.01 eV on average (0.3% of their size, and 0.02 eV at most), and 4 vacancies' formation energies by 0.01 eV on average (0.3% of their size, and 0.02 eV at most). The search can miss a lower path or form. Of 53 routes that a test searched again, twice as hard and with other potentials, 4 ended with a saddle or a resting form over 0.1 eV lower, and 2 with one that much higher, by up to 23% of the barrier. Binding energies are less sure in proportion. The denser mesh moved 7 of them by 0.03 eV on average (9% of their size, and 0.06 eV at most), and the larger cells moved 10 by 0.04 eV (10%, and 0.14 eV at most).", "doubts": ["Some of these results are doubtful; see the notes after them."], "host": {"name": "WC", "structure": "WC type", "space_group": "P-6m2 (187)", "r²SCAN lattice constants, Å": [2.913, 2.913, 2.836], "r²SCAN bulk modulus, GPa": 404, "supercell": "128 sites, at least 11.34 Å from their images", "formation energy, eV per atom": {"r²SCAN": -0.23, "PBEsol": -0.25, "RPBE": -0.2, "optB86b-vdW": -0.25}, "r²SCAN mean Bader charges, e": {"W": 1.49, "C": -1.49}, "r²SCAN chemical potentials, in eV from the pure elements'": {"W-rich": {"W": 0.0, "C": -0.46}, "C-rich": {"W": -0.46, "C": 0.0}}}, "values": {"migration barrier, eV": {"r²SCAN": 4.06, "PBEsol": 3.78, "RPBE": 3.68, "optB86b-vdW": 3.81}, "vacancy's formation energy, eV": {"against pure C": {"r²SCAN": 2.63, "PBEsol": 2.66, "RPBE": 2.4, "optB86b-vdW": 2.65}, "W-rich": {"r²SCAN": 2.17, "PBEsol": 2.16, "RPBE": 2.0, "optB86b-vdW": 2.16}, "C-rich": {"r²SCAN": 2.63, "PBEsol": 2.66, "RPBE": 2.4, "optB86b-vdW": 2.65}}, "activation energy with equilibrium vacancies, eV": {"W-rich": {"r²SCAN": 4.77, "PBEsol": 4.43, "RPBE": 4.24, "optB86b-vdW": 4.41}, "C-rich": {"r²SCAN": 5.23, "PBEsol": 4.92, "RPBE": 4.65, "optB86b-vdW": 4.9}}, "binding energy of the lowest pair, eV": {"r²SCAN": 1.46, "PBEsol": 1.51, "RPBE": 1.43, "optB86b-vdW": 1.55}, "activation energy at a fixed concentration of vacancies, eV": {"r²SCAN": 2.6, "PBEsol": 2.26, "RPBE": 2.24, "optB86b-vdW": 2.25}, "the path's highest hop that moves the guest": {"in which": "an atom of C moves 1.66 Å", "its top over the lowest pair, eV": {"r²SCAN": 3.74, "PBEsol": 3.44, "RPBE": 3.39, "optB86b-vdW": 3.49}}, "directions": "That barrier is for travel within the (0 0 1) plane or any equivalent. A vacancy that goes further than 5.2 Å from the guest wasn't tried, and might open more directions at that barrier.", "migration barrier in all three dimensions (an upper bound), eV": {"r²SCAN": 5.11, "PBEsol": 5.11, "RPBE": 4.75, "optB86b-vdW": 4.99}, "agreement": "r²SCAN, PBEsol, RPBE and optB86b-vdW put the migration barrier from 3.68 to 4.06 eV, a spread of 9% of r²SCAN's value."}, "rates": {"about": "Each is log₁₀ of a rate in s⁻¹, as ν exp(−E/kT) with that functional's energy. ν is 21 THz, the frequency in a sine-shaped well of the limiting hop's r²SCAN height, length and mass. That leaves out the entropy and the number of equivalent hops, which can add two or more decades, and an error of 0.1 eV is 0.75 decades at 400 °C.", "one pair's passages over the highest saddle": {"100 °C": {"r²SCAN": -41.5, "PBEsol": -37.7, "RPBE": -36.3, "optB86b-vdW": -38.1}, "400 °C": {"r²SCAN": -17.1, "PBEsol": -14.9, "RPBE": -14.2, "optB86b-vdW": -15.2}, "800 °C": {"r²SCAN": -5.8, "PBEsol": -4.4, "RPBE": -3.9, "optB86b-vdW": -4.6}}}, "the lowest form, in r²SCAN": {"form": "The guest lies off the sites, 0.84 Å from the nearest. Empty or shared sites: C (0.8 Å from the guest), W (1.4 Å from the guest), C (3.3 Å from the guest). An atom of W (2.4 Å from the guest) lies off the sites, 2.08 Å from an atom of C.", "guest's nearest atoms' distances, Å": {"W": [2.39, 2.39, 2.41, 2.43, 2.84, 2.85], "C": [2.39, 2.44, 2.47, 3.06, 3.07]}, "guest's Bader charge, e": -0.58, "guest's Bader volume, Å³": 15.8, "guest's moment, μB": 0.0, "relaxation volume, Å³": 12.5, "atoms around the guest (x y z from it, Å)": "W 1.70 0.56 1.57; C -0.55 -0.32 2.30; W 0.99 0.56 -2.10; W -2.15 0.55 0.94; W -0.61 -2.15 0.93; C 0.92 2.20 -0.54; C 2.40 -0.33 -0.51; W -0.54 -2.00 -1.94; W -2.01 0.54 -1.94; C -2.04 2.21 -0.54; C 0.89 -2.89 -0.55; W -0.55 3.02 0.87; W 2.35 -2.04 0.83; C -0.55 -0.31 -3.36; C 0.87 2.29 2.39"}, "the highest saddle, in r²SCAN": {"on a hop in which": "an atom of C moves 1.76 Å", "that atom's nearest atoms' distances, Å": {"W": [2.05, 2.05, 2.16, 2.16, 2.57, 2.57], "C": [2.08]}, "guest's nearest atoms' distances, Å": {"C": [2.19, 2.81], "W": [2.32, 2.32, 2.34, 2.34, 2.8, 2.8]}, "guest's Bader charge, e": -0.98, "guest's Bader volume, Å³": 16.6, "guest's moment, μB": 0.01, "relaxation volume, Å³": 16.8, "atoms around the guest (x y z from it, Å)": "C 0.59 -2.11 0.00; W 0.69 1.49 1.63; W 0.69 1.49 -1.64; W -1.00 -1.44 1.56; W -1.00 -1.44 -1.56; W 2.04 -1.28 1.42; W 2.04 -1.28 -1.42; C 1.63 2.29 0.00; W -2.29 1.26 1.43; W -2.29 1.26 -1.43; C -0.91 0.44 2.89; C -0.91 0.44 -2.89; C -2.38 -2.15 0.00"}, "path": {"about": "Energies here are r²SCAN's with the quicker settings, over form A, which is the lowest with the final ones. These hops can be repeated without end, and each round advances the guest by 2.52 Å along [2 1 0] on average.", "forms": {"A": {"energy, eV": 0.0, "form": "The guest lies off the sites, 0.84 Å from the nearest. Empty or shared sites: C (0.8 Å from the guest), W (1.4 Å from the guest), C (3.3 Å from the guest). An atom of W (2.4 Å from the guest) lies off the sites, 2.08 Å from an atom of C."}, "B": {"energy, eV": 0.65, "form": "The guest lies off the sites, 1.01 Å from the nearest. Empty sites: C (1.0 Å from the guest), C (2.0 Å from the guest)."}, "C": {"energy, eV": 1.77, "form": "The guest lies off the sites, 0.96 Å from the nearest. Empty sites: C (1.0 Å from the guest), C (4.1 Å from the guest)."}, "D": {"energy, eV": 3.46, "form": "The guest lies off the sites, 0.97 Å from the nearest. Empty or shared sites: C (1.0 Å from the guest), C (2.1 Å from the guest), C (3.0 Å from the guest). An atom of C (3.0 Å from the guest) lies off the sites, 1.59 Å from an atom of C."}, "E": {"energy, eV": 1.35, "form": "The guest is on a site of C, 0.47 Å from its centre. Empty site: C (2.7 Å from the guest)."}}, "hops": [{"from": "B", "to": "C", "in which": "an atom of C moves 2.8 Å", "top, eV": 3.94}, {"from": "C", "to": "B", "in which": "an atom of C moves 2.8 Å", "top, eV": 3.94}, {"from": "B", "to": "D", "in which": "an atom of C moves 1.76 Å", "top, eV": 4.01}, {"from": "D", "to": "E", "in which": "an atom of C moves 1.66 Å", "top, eV": 3.65}, {"from": "E", "to": "B", "in which": "the guest moves 0.95 Å", "top, eV": 1.98}, {"from": "B", "to": "B", "in which": "the guest moves 1.09 Å", "top, eV": 1.2}]}, "notes_on_the_results": {"doubts": ["A host atom's hop limits the path, and atoms can take wrong sites well under its top. Cycles with two host atoms on wrong sites weren't tried, so the barrier is an upper bound.", "The host's atoms are arranged otherwise in the lowest pair than round the lone vacancy. The other methods take r²SCAN's choice for each, which may itself make their binding energies differ."]}, "run_times": ["r²SCAN relaxation of the perfect supercell, in our DFT code (128 atoms): 47 s on 16 vCPUs (AMD EPYC).", "r²SCAN single points at the full cutoff, on the fine mesh with a search for lower electronic states, and on the coarse mesh, in our DFT code, 2 runs (127 to 128 atoms): 753 to 2,887 s each on 16 vCPUs (AMD EPYC, Intel Xeon).", "single points in PBEsol, RPBE, optB86b-vdW, in our DFT code, 2 runs (127 to 128 atoms): 173 to 176 s each on 8 vCPUs (AMD EPYC).", "relaxations of a reference crystal or molecule in each functional, in our DFT code, 8 runs (1 to 8 atoms): 9 to 70 s each on 8 vCPUs (AMD EPYC, Intel Xeon).", "a search for forms and paths with the learned potential PET-OMat-S 1.0, which only proposes structures (127 atoms): 1,798 s on 8 vCPUs (AMD EPYC).", "a stretch of the search for the lowest path, which is many r²SCAN relaxations and elastic bands, in our DFT code (127 atoms): 658 s on one H100.", "r²SCAN single points at the full cutoff, on the fine mesh with a search for lower electronic states, and on the coarse mesh, in our DFT code, 6 runs (127 to 128 atoms): 38 to 70 s each on one H100.", "single points in PBEsol, RPBE, optB86b-vdW, in our DFT code, 2 runs (127 to 128 atoms): 10 to 55 s each on one H100.", "a search for single sites' forms with the learned potential PET-OMat-S 1.0, which only proposes structures, 2 runs (127 to 128 atoms): 101 to 397 s each on 4 vCPUs (AMD EPYC).", "r²SCAN relaxations of one site, in our DFT code, 2 runs (127 to 128 atoms): 54 to 316 s each on 8 vCPUs (AMD EPYC, AMD EPYC 9755)."]}